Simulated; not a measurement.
{"defect": "a vacancy of O", "place": "5.6 Å into the ZnO from interface 2, ZnO(11-20) over amorphous Al₂O₃", "stack": "amorphous Al₂O₃ on ZnO(11-20)", "series": ["the O vacancy in a stack of amorphous Al₂O₃ on ZnO(11-20), by its depth at interface 2, ZnO(11-20) over amorphous Al₂O₃"], "model": "The clean cell has 253 atoms and is 11.2 × 10.4 Å in the plane. It repeats 13 Å of ZnO and 12 Å of amorphous Al₂O₃, with no vacuum. The periodic stack has 13 Å of ZnO(11-20), at its own lattice, and 12 Å of amorphous Al₂O₃, with two abrupt interfaces and no hydrogen. The glass was melted and quenched between the crystal's faces, with springs to keep the crystal whole, on the learned potential NEP89, and then annealed on the learned potential PET-MAD, while a restraint kept the layers from polarising along the normal. This one was chosen from 8 that r²SCAN relaxed, by their energies, gaps, built-in fields and odd coordinations. r²SCAN aged it by keeping whichever of 210 local disturbances lowered it without ordering the glass further, and relaxed its atoms and its period. One that lowered it by 0.3 eV, at rough settings, wasn't kept. It is one model of many possible local structures. The disorder of so small a cell leaves a built-in field of about 0.7 V/nm in the film, in HSE06, which shifts its levels with depth.", "method": "Plane-wave PAW DFT in our DFT code, with waves that fade out about a cutoff of 510 eV and end at 561, the one k-point (¼, ¼, ¼) and 0.01 eV of Gaussian smearing. The meta-GGA r²SCAN and the screened hybrid HSE06 each relaxed all the atoms, at a fixed lattice. The learned potential PET-MAD, which knows no charge, relaxed 54 starts near this site and proposed 16 forms. Rough neutral single points, and then the relaxed states' orbitals, suggested which charges could be stable with the Fermi level between about -0.2 and 2.8 eV on HSE06's scale below. No charge past ±4 was tried, nor past ±2 in a cell that differs from the clean one only by an O atom or an added H. r²SCAN relaxed the likeliest forms, and some that were built by rule, with the charge +2, +1 or 0. In each charge that it held, it also relaxed any new form among the lowest two that another learned potential found from those forms and 32 or more distortions. That search had two rounds, whose starts and forms are counted together, repeats included. The second had more and other distortions, and handed up to twice as many forms to r²SCAN. HSE06 relaxed the lowest of them and further starts, with the charge +2, +1 or 0. Each charge's lowest state was then solved again, in every functional, with a free spin and a search for lower electronic states. A charge counts only if it stays at the defect. Its periodic images are removed by this study's own solution of Komsa and Pasquarello's model, with a Gaussian charge and a fitted dipole between layers of calculated permittivity, lined up at the far atoms. As a check, HSE06 relaxed each state again in a cell of twice the area, without that search. A layer's band edges are calculated apart, in the same functional on a k-mesh, and lined up by the potential at its inner atoms. They are the bulk material's, and lack a thin layer's confinement, though a monolayer's are those of the lone sheet. A crystal's have r²SCAN's shift from spin–orbit coupling, which nothing else has, and a glass's lie in the tails of its bands. No energy has vibrations or temperature.", "known_errors": "Against 10 measured levels of dangling bonds at Si and SiC under SiO₂, HSE06 was 0.58 eV off on average (28% of the gap). That failed our check, as it did no better between like cases than predicting no change. On Si its +1/0 levels were on average 0.31 eV too low (28%), and its 0/−1 levels 0.13 eV too high (12%). On SiC those of a C adatom over a second-layer C, which may not be the measured centre, were 2.01 eV too high (62%). Against 46 measured levels of main-group defects in bulk crystals, placed in the middle of such stacks' channels, HSE06 gave a value for 43, and was 0.13 eV off on average (7% of the gap). That missed our marks, but beat predicting no change between like cases. Against 24 measured levels of transition metals placed likewise, HSE06 was 0.18 eV off on average (13% of the gap). That passed our check. Against 9 measured levels in insulators, which are less surely assigned, HSE06 gave a value for 7, and was 0.54 eV off on average (8% of the insulator's calculated gap), mostly too low. That missed our marks, but beat predicting no change between like cases. Against 36 measured valence offsets at insulators, HSE06 was 0.73 eV off on average (36% of their size), mostly too low. That missed our marks, but beat predicting no change between like cases. HSE06's isotropic hyperfine couplings were a median of 22% from 9 measured ones. That missed our marks, but beat predicting no change between like cases. This stack's HSE06 barrier for holes from ZnO into amorphous Al₂O₃, as a mean over its interfaces, is 0.93 eV (85%) under the median of 2 laboratories' measurements. A 4×4 k-mesh moved r²SCAN's formation energies of seven defects by up to 0.03 eV (about 1%) in a stack on Si that is 12 Å wide, and a Si vacancy's by 0.18 eV (about 5%) in one of 11 Å. The search for forms had one round unless the method says two, and it can miss a lower one, above all in a glass. After one round, a harder search put some charge over 0.1 eV lower in r²SCAN in 18 of 70 random defects, by 0.55 eV on average (19% of those formation energies) and up to 1.3. After two, a third round did so in 8 of 50 others, by 0.47 eV on average (23% of those formation energies) and up to 1.0. A state with fewer than two unpaired electrons had our DFT code's light search for lower electronic states, and its standard one lowered none of 180 such states. In 139 defects, VASP's r²SCAN levels on the same structures differed by 0.02 eV on average (0.8% of the first layer's HSE06 gap).", "conventions": "Edges, levels and orbitals count from each functional's own valence edge of ZnO, where that layer comes nearest to the defect. A formation energy has the Fermi level there, and exchanges atoms with O₂ molecules. Atoms keep their numbers in the clean stack. The near atoms' places count from the defect's centre, with z across the layers. Each is at its periodic image nearest that, so a bond may cross the cell's edge. An IAO charge is an atom's charge in our DFT code's intrinsic atomic orbitals. A distortion includes any shift of whole layers against each other, which so small a cell can exaggerate.", "the_site_in_the_clean_stack_in_HSE06": {"atoms": [{"atom": "O77", "bonds_angstrom": ["Zn 1.967", "Zn 1.969", "Zn 1.975", "Zn 1.982"], "bond_angles_degrees": [108.0, 108.1, 108.7, 108.8, 111.1, 112.0], "iao_charge": -1.45}], "distances_between_its_neighbours_angstrom": [3.2, 3.2, 3.21, 3.21, 3.25, 3.26]}, "band_edges_eV": {"HSE06": {"ZnO": {"valence": 0.0, "conduction": 2.52}, "amorphous Al₂O₃": {"valence": -0.56, "conduction": 4.87}}, "HISS": {"ZnO": {"valence": 0.0, "conduction": 3.44}, "amorphous Al₂O₃": {"valence": -0.65, "conduction": 5.86}}, "TASK": {"ZnO": {"valence": 0.0, "conduction": 2.21}, "amorphous Al₂O₃": {"valence": -0.76, "conduction": 5.36}}, "r²SCAN": {"ZnO": {"valence": 0.0, "conduction": 1.24}, "amorphous Al₂O₃": {"valence": -0.65, "conduction": 3.72}}, "G₀W₀ from HSE06, in the bulk crystal, on HSE06's scale, with no like correction to the defect's levels": {"known_error": "G₀W₀'s edges aren't shown to be better than the hybrids'. It has no vertex terms or vibrations, its gap of Si is 1.41 eV, or 26% over the 1.12 measured at room temperature, and a start from r²SCAN made seven crystals' gaps 6 to 15% narrower.", "ZnO": {"valence": -1.18, "conduction": 2.63}}}, "lowest held charges as the Fermi level rises through the gap of ZnO": {"HSE06": ["+2", "0"], "HISS": ["+2", "0"], "TASK": ["+2", "0"], "r²SCAN": ["+2", "0"]}, "charge_transition_levels": [{"charges": "+2/+1", "eV": {"HSE06": 1.92, "HISS": 2.5, "TASK": 0.95, "r²SCAN": 0.97}, "against ZnO": {"in the gap": ["HSE06", "HISS", "TASK", "r²SCAN"]}, "in_HSE06": {"both_charges_can_be_the_lowest": false, "mass_weighted_distortion_angstrom_root_u": 6.5, "from the edges of ZnO, eV": {"over_valence": 1.92, "under_conduction": 0.61}, "from the edges of amorphous Al₂O₃, eV": {"over_valence": 2.48, "under_conduction": 2.96}, "at the fixed atoms of charge +2": {"vertical_level_eV": 2.77, "relaxation_energy_eV": 0.85}, "at the fixed atoms of charge +1": {"vertical_level_eV": 0.59, "relaxation_energy_eV": 1.32}, "eV in a cell of twice the area": 1.93}}, {"charges": "+2/0", "eV": {"HSE06": 1.65, "HISS": 2.25, "TASK": 0.56, "r²SCAN": 0.67}, "against ZnO": {"in the gap": ["HSE06", "HISS", "TASK", "r²SCAN"]}, "in_HSE06": {"both_charges_can_be_the_lowest": true, "mass_weighted_distortion_angstrom_root_u": 12.3, "note": "The two charges differ in their bonds, so the distortion and any relaxation energy include that rebonding, which may have a barrier.", "from the edges of ZnO, eV": {"over_valence": 1.65, "under_conduction": 0.88}, "from the edges of amorphous Al₂O₃, eV": {"over_valence": 2.21, "under_conduction": 3.23}, "eV in a cell of twice the area": 1.65}}, {"charges": "+1/0", "eV": {"HSE06": 1.38, "HISS": 1.99, "TASK": 0.18, "r²SCAN": 0.38}, "against ZnO": {"in the gap": ["HSE06", "HISS", "TASK", "r²SCAN"]}, "in_HSE06": {"both_charges_can_be_the_lowest": false, "mass_weighted_distortion_angstrom_root_u": 5.8, "note": "The two charges differ in their bonds, so the distortion and any relaxation energy include that rebonding, which may have a barrier.", "from the edges of ZnO, eV": {"over_valence": 1.38, "under_conduction": 1.15}, "from the edges of amorphous Al₂O₃, eV": {"over_valence": 1.94, "under_conduction": 3.5}, "at the fixed atoms of charge +1": {"vertical_level_eV": 2.55, "relaxation_energy_eV": 1.17}, "at the fixed atoms of charge 0": {"vertical_level_eV": 0.21, "relaxation_energy_eV": 1.17}, "eV in a cell of twice the area": 1.37}}], "U = E(q+1) + E(q−1) − 2E(q), in eV, by q": {"+1": {"HSE06": -0.54, "HISS": -0.51, "TASK": -0.77, "r²SCAN": -0.58}}, "charge_states": [{"charge": "+2", "formation_energy_eV": {"HSE06": 0.64, "HISS": -0.06, "r²SCAN": 2.73}, "in_HSE06": {"net_spin_moment_mu_B": 0, "atoms": [{"atom": "Zn26", "bonds_angstrom": {"O75": 1.888, "O91": 1.892, "O73": 1.902}, "bond_angles_degrees": [116.6, 117.9, 121.7], "iao_charge": 1.42, "iao_charge_in_the_clean_stack": 1.45}, {"atom": "Zn34", "bonds_angstrom": {"O96": 1.887, "O74": 1.893, "O66": 1.904}, "bond_angles_degrees": [117.3, 119.9, 120.9], "iao_charge": 1.42, "iao_charge_in_the_clean_stack": 1.45}, {"atom": "Zn20", "bonds_angstrom": {"O107": 1.881, "O84": 1.892, "O90": 1.906}, "bond_angles_degrees": [115.9, 119.5, 121.0], "iao_charge": 1.42, "iao_charge_in_the_clean_stack": 1.45}, {"atom": "Zn30", "bonds_angstrom": {"O95": 1.88, "O71": 1.888, "O70": 1.896}, "bond_angles_degrees": [118.1, 120.2, 120.7], "iao_charge": 1.42, "iao_charge_in_the_clean_stack": 1.45}], "distances_across_the_defect_angstrom": {"Zn26–Zn20": 3.95, "Zn26–Zn30": 3.97, "Zn20–Zn30": 4.02, "Zn34–Zn30": 4.04, "Zn26–Zn34": 4.04, "Zn34–Zn20": 4.07}, "largest_move_of_a_host_atom_angstrom": {"within 5 Å": 0.53, "beyond": 0.14}, "localised_orbitals": [{"eV": 2.49, "spin": "both", "filling": 0.0, "share_on_the_near_atoms": 0.44, "largest_shares": {"Zn26": 0.06, "Zn20": 0.05, "Zn34": 0.05, "Zn30": 0.04}}, {"eV": 3.42, "spin": "both", "filling": 0.0, "share_on_the_near_atoms": 0.48, "largest_shares": {"Zn26": 0.08, "Zn20": 0.08, "Zn34": 0.06, "Zn30": 0.06}}], "included_correction_for_periodic_images_eV": 0.4, "near_atoms_angstrom": {"Zn26": [-2.27, 0.8, -0.04], "Zn30": [-0.01, -2.46, -0.02], "Zn20": [1.15, 0.83, -2.02], "Zn34": [1.18, 0.79, 2.06], "O95": [0.89, -2.54, -1.67], "O75": [-2.76, 0.0, 1.59], "O66": [0.95, 2.61, 1.56], "O71": [0.95, -2.61, 1.59], "O70": [-1.91, -2.57, -0.04], "O84": [2.8, 0.01, -1.6], "O73": [-1.85, 2.66, -0.04], "O91": [-2.78, 0.06, -1.71], "O107": [-0.02, 0.05, -3.27], "O74": [2.84, -0.02, 1.63], "Zn29": [0.02, 3.3, -0.05], "O96": [0.03, -0.03, 3.3], "O90": [0.91, 2.69, -1.7]}}, "change of HSE06's formation energy in a cell of twice the area, eV": -0.01}, {"charge": "+1", "formation_energy_eV": {"HSE06": 2.56, "HISS": 2.44, "r²SCAN": 3.69}, "in_HSE06": {"net_spin_moment_mu_B": 1, "atoms": [{"atom": "Zn26", "bonds_angstrom": {"O75": 1.937, "O91": 1.94, "O73": 1.942}, "bond_angles_degrees": [109.9, 111.2, 114.7], "iao_charge": 1.26, "iao_charge_in_the_clean_stack": 1.45}, {"atom": "Zn34", "bonds_angstrom": {"O74": 1.928, "O96": 1.932, "O66": 1.933}, "bond_angles_degrees": [112.4, 113.7, 114.5], "iao_charge": 1.29, "iao_charge_in_the_clean_stack": 1.45}, {"atom": "Zn20", "bonds_angstrom": {"O107": 1.919, "O84": 1.931, "O90": 1.943}, "bond_angles_degrees": [110.0, 113.3, 115.1], "iao_charge": 1.29, "iao_charge_in_the_clean_stack": 1.45}, {"atom": "Zn30", "bonds_angstrom": {"O95": 1.91, "O71": 1.924, "O70": 1.929}, "bond_angles_degrees": [113.0, 114.0, 114.6], "iao_charge": 1.29, "iao_charge_in_the_clean_stack": 1.45}], "distances_across_the_defect_angstrom": {"Zn26–Zn30": 3.35, "Zn26–Zn20": 3.38, "Zn20–Zn30": 3.42, "Zn34–Zn30": 3.42, "Zn26–Zn34": 3.45, "Zn34–Zn20": 3.49}, "largest_move_of_a_host_atom_angstrom": {"within 5 Å": 0.16, "beyond": 0.05}, "hirshfeld_spins": {"Zn26": 0.17, "Zn20": 0.14, "Zn34": 0.14, "Zn30": 0.14}, "hyperfine_couplings_MHz": [{"atom": "Zn26", "isotope": "Zn-67", "isotropic": 86.1, "principal_values": [79.5, 79.7, 99.2]}, {"atom": "Zn20", "isotope": "Zn-67", "isotropic": 60.8, "principal_values": [55.2, 55.3, 72.0]}, {"atom": "Zn34", "isotope": "Zn-67", "isotropic": 59.2, "principal_values": [53.6, 53.9, 70.2]}, {"atom": "Zn30", "isotope": "Zn-67", "isotropic": 49.2, "principal_values": [43.5, 43.5, 60.4]}], "localised_orbitals": [{"eV": 1.01, "spin": "up", "filling": 1.0, "share_on_the_near_atoms": 0.86, "largest_shares": {"Zn26": 0.15, "Zn20": 0.13, "Zn34": 0.13, "Zn30": 0.13}}, {"eV": 2.26, "spin": "down", "filling": 0.0, "share_on_the_near_atoms": 0.74, "largest_shares": {"Zn26": 0.13, "Zn34": 0.11, "Zn20": 0.11, "Zn30": 0.11}}], "included_correction_for_periodic_images_eV": 0.11, "near_atoms_angstrom": {"Zn26": [-1.94, 0.66, -0.05], "Zn30": [-0.02, -2.09, -0.03], "Zn20": [0.98, 0.7, -1.74], "Zn34": [1.02, 0.65, 1.75], "O95": [0.88, -2.53, -1.65], "O66": [0.94, 2.58, 1.55], "O75": [-2.76, -0.01, 1.58], "O71": [0.94, -2.6, 1.56], "O70": [-1.89, -2.57, -0.04], "O73": [-1.84, 2.6, -0.04], "O84": [2.77, 0.0, -1.59], "O107": [-0.02, 0.05, -3.24], "O74": [2.81, -0.03, 1.61], "O91": [-2.77, 0.05, -1.69], "O96": [0.03, -0.04, 3.26], "O90": [0.91, 2.64, -1.69], "Zn29": [0.01, 3.27, -0.05]}}, "change of HSE06's formation energy in a cell of twice the area, eV": 0.0}, {"charge": "0", "formation_energy_eV": {"HSE06": 3.94, "HISS": 4.44, "r²SCAN": 4.08}, "in_HSE06": {"net_spin_moment_mu_B": 0, "atoms": [{"atom": "Zn26", "bonds_angstrom": {"O73": 1.993, "O75": 2.001, "O91": 2.005, "Zn30": 2.859}, "bond_angles_degrees": [94.4, 96.1, 102.3, 103.8, 106.0, 149.2], "iao_charge": 1.15, "iao_charge_in_the_clean_stack": 1.45}, {"atom": "Zn34", "bonds_angstrom": {"O66": 1.991, "O74": 1.993, "O96": 2.013}, "bond_angles_degrees": [104.0, 104.2, 105.2], "iao_charge": 1.15, "iao_charge_in_the_clean_stack": 1.45}, {"atom": "Zn20", "bonds_angstrom": {"O107": 1.976, "O84": 1.993, "O90": 2.003}, "bond_angles_degrees": [101.9, 105.1, 106.8], "iao_charge": 1.17, "iao_charge_in_the_clean_stack": 1.45}, {"atom": "Zn30", "bonds_angstrom": {"O95": 1.968, "O71": 1.991, "O70": 1.993, "Zn26": 2.859}, "bond_angles_degrees": [78.0, 104.6, 105.0, 105.4, 124.8, 127.9], "iao_charge": 1.16, "iao_charge_in_the_clean_stack": 1.45}], "distances_across_the_defect_angstrom": {"Zn26–Zn30": 2.86, "Zn34–Zn30": 2.87, "Zn26–Zn20": 2.9, "Zn20–Zn30": 2.9, "Zn26–Zn34": 2.93, "Zn34–Zn20": 2.94}, "new_bonds_angstrom": {"Zn26–Zn30": 2.86}, "largest_move_of_a_host_atom_angstrom": {"within 5 Å": 0.21, "beyond": 0.04}, "localised_orbitals": [{"eV": 0.61, "spin": "both", "filling": 1.0, "share_on_the_near_atoms": 0.83, "largest_shares": {"Zn26": 0.13, "Zn34": 0.13, "Zn30": 0.12, "Zn20": 0.12}}], "included_correction_for_periodic_images_eV": 0.0, "near_atoms_angstrom": {"Zn26": [-1.67, 0.56, -0.04], "Zn34": [0.86, 0.53, 1.45], "Zn30": [-0.01, -1.77, -0.03], "Zn20": [0.84, 0.58, -1.49], "O66": [0.94, 2.52, 1.54], "O95": [0.86, -2.53, -1.62], "O73": [-1.83, 2.54, -0.03], "O75": [-2.74, -0.02, 1.55], "O71": [0.92, -2.61, 1.52], "O70": [-1.84, -2.57, -0.04], "O84": [2.74, -0.01, -1.58], "O74": [2.76, -0.04, 1.6], "O107": [-0.01, 0.04, -3.19], "O96": [0.04, -0.04, 3.2], "O90": [0.9, 2.58, -1.68], "O91": [-2.75, 0.04, -1.65], "Zn29": [0.01, 3.24, -0.05]}}, "change of HSE06's formation energy in a cell of twice the area, eV": 0.0}], "to_add_to_HSE06's_formation_energies_eV": {"with O from ZnO that is in equilibrium with the element Zn": -3.1}, "agreement_of_the_functionals": {"formation_energies_of_one_sign": "2 of 3"}, "run_times": ["r²SCAN relaxation in our DFT code, 15 runs (252 to 253 atoms): 73 to 491 s each on 16 vCPUs (AMD EPYC, Intel Xeon, Intel Xeon 6975P-C, Intel Xeon Platinum 8488C).", "search of the defect's forms with the learned potential PET-MAD, 2 runs (252 atoms): 175 to 219 s each on 16 vCPUs (Intel Xeon).", "r²SCAN single point with a search for lower states in our DFT code, 4 runs (252 to 253 atoms): 106 to 246 s each on 16 vCPUs (AMD EPYC, AMD EPYC 9755, Intel Xeon).", "r²SCAN rough single points on the proposed forms in our DFT code, 2 runs (252 atoms): 129 to 301 s each on 16 vCPUs (Intel Xeon).", "relaxations with a learned potential, and not DFT, 6 runs (252 atoms): 6 to 12 s each on one shared H100.", "HSE06 relaxation in our DFT code, 4 runs (252 to 253 atoms): 273 to 1,240 s each on 16 vCPUs (AMD EPYC, Intel Xeon).", "HSE06 single point with a search for lower states in our DFT code (253 atoms): 45 s on one H200.", "HSE06 single point with a search for lower states in our DFT code, 7 runs (252 atoms): 570 to 1,265 s each on 32 vCPUs (AMD EPYC, Intel Xeon).", "HISS single point with a search for lower states in our DFT code, 3 runs (252 atoms): 535 to 1,002 s each on 32 vCPUs (AMD EPYC, Intel Xeon).", "HISS single point with a search for lower states in our DFT code (253 atoms): 56 s on one H200.", "TASK single point with a search for lower states in our DFT code, 4 runs (252 to 253 atoms): 144 to 458 s each on 16 vCPUs (AMD EPYC, Intel Xeon).", "HSE06 relaxation in our DFT code (506 atoms): 1,159 s on 60 vCPUs (Intel Xeon).", "HSE06 relaxation in our DFT code, 3 runs (505 atoms): 31 to 56 s each on one H100."]}